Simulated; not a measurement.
{"formula": "NaInGeTe4", "space_group": "I-4", "property": "effective masses", "method": {"name": "r²SCAN+rVV10 without spin–orbit coupling or phonons, as the bare bands' conductivity masses, averaged over each edge's carriers at 300 K", "program": "The DFT code and BoltzTraP2 26.3.1", "known_error": "In our tests against HSE06 with spin–orbit coupling, r²SCAN's mean masses were 8% off for the electrons of 12 semiconductors and 13% off for the holes of nine, which were mostly too light."}, "notes": ["A carrier's mass is the harmonic mean over directions.", "The distance to the next band is the least at one k-point, among the states within 0.1 eV of the edge.", "Spin–orbit coupling on its heavy atoms can change the masses markedly.", "Coordinates of k are in the reciprocal axes of the conventional cell.", "The remaining notes are on the crystal's structure and ground state.", "Without spin–orbit coupling, a narrow gap in r²SCAN+rVV10 of a compound of Sb, Te, Hg or Tl can be too wide as well as too narrow.", "With spin–orbit coupling a gap in r²SCAN+rVV10 is usually too narrow, so it needn't be nearer the real one than the gap without."], "values": {"electron_mass_mₑ": 0.4, "electron_masses_by_direction_mₑ": {"in the ab plane": 0.42, "along c": 0.37}, "electron_density_of_states_mass_mₑ": 0.39, "effective_density_of_conduction_states_at_300_K_per_cm3": 6.2e+18, "conduction_bottom_at": "zone-boundary point k = (0, 0, 1)", "distance_to_the_next_conduction_band_eV": 1.05, "hole_mass_mₑ": 1.2, "hole_masses_by_direction_mₑ": {"in the ab plane": 1.1, "along c": 1.3}, "hole_density_of_states_mass_mₑ": 5.9, "effective_density_of_valence_states_at_300_K_per_cm3": 3.6e+20, "valence_top_at": "near k = (0.19, 0.08, 0.27)", "distance_to_the_next_valence_band_eV": 0.03}, "structure": {"cell": {"a": 6.88, "c": 10.303}, "sites": [["Na", "2a", 0, 0, 0], ["In", "2c", 0, 0.5, 0.25], ["Ge", "2b", 0, 0, 0.5], ["Te", "8g", 0.2032, 0.2329, 0.6427]], "relaxed_in": "r²SCAN+rVV10", "starting_structure": "a calculated one, made by putting other elements into a structure from the Materials Project or the Crystallography Open Database and relaxing it with the learned potential PET-OMat"}, "ground_state": {"method": "r²SCAN+rVV10", "program": "dft", "energy_above_hull_meV_per_atom": 31, "magnetic_order": "none"}, "notes_on_the_results": {"notes": ["The valence band comes within 0.02 eV of its top at a point near k = (0.07, 0, 0) too."]}, "run_times": {"this_property": ["r²SCAN+rVV10 single point with band energies, 2 runs (7 atoms, 4×4×4 k-mesh): 9 s (bands at 1 k-point) and 20 s (bands at 34 k-points) on 4 vCPUs (Intel Xeon).", "r²SCAN+rVV10 single point with band energies, 5 runs (7 atoms, 4×4×4 k-mesh): from 16 s (bands at 237 k-points) to 28 s (bands at 320 k-points) on 16 vCPUs (Intel Xeon), summing to 1.9 min.", "BoltzTraP2, band interpolation and Boltzmann transport (7 atoms, 4 bands, 750 irreducible k-points): 26 s on 4 vCPUs (AMD EPYC).", "Together these used 33 vCPU-minutes."]}}